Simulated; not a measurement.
{"formula": "SrLaO2Br", "space_group": "Cmcm", "property": "relaxed structure and formation energy", "method": {"name": "r²SCAN", "program": "dft", "known_error": "On oxides and halides in our tests, it missed measured formation enthalpies by 0.07 eV per atom and volumes by 1% on average. Its competing phases and elements may have used any of our builds. Put on one zero, their energies agreed within 0.13 meV per atom in nine of ten, but about one magnetic run in fifty ended in another state."}, "notes": ["A learned potential took the relaxation's first steps, and DFT finished it. No distortion of lower symmetry was looked for, except any that an order of spins or orbitals brings, so the crystal may be unstable against one.", "The hull is built from a list of measured and predicted phases of these elements, in the same method. Most of those were relaxed by a learned potential and then loosely by DFT, which in a few left the potential's cell as it was.", "Our list of phases has no other structure of this formula, so none was compared.", "The gap in r²SCAN is typically 20 to 30% too narrow, by our tests."], "structure": {"cell": {"a": 5.9, "b": 13.195, "c": 5.874}, "sites": [["Sr", "4c", 0, 0.0872, 0.25], ["La", "4c", 0, 0.4185, 0.25], ["O", "8e", 0.2622, 0, 0], ["Br", "4c", 0, 0.7518, 0.25]], "relaxed_in": "r²SCAN", "before_relaxation": {"source": "a calculated one, made by putting other elements into a structure from the Materials Project or the Crystallography Open Database and relaxing it with the learned potential PET-OMat", "space_group": "Cmcm", "cell": {"a": 5.963, "b": 13.292, "c": 5.917}, "sites": [["Sr", "4c", 0, 0.0865, 0.25], ["La", "4c", 0, 0.4202, 0.25], ["O", "8e", 0.2635, 0, 0], ["Br", "4c", 0, 0.7528, 0.25]]}}, "values": {"formation_energy_eV_per_atom": -3.171, "energy_above_hull_meV_per_atom": 14, "cohesive_energy_eV_per_atom": 5.72, "band_gap_eV": 3.59, "gap_is_direct": false, "least_direct_gap_eV": 3.74, "density_g_per_cm3": 4.92, "volume_Å3_per_atom": 22.87, "magnetic_order": "none", "dimensions_of_bonding": 3, "is_polar": false, "nearest_neighbours_Å": {"La–O": 2.3, "Sr–O": 2.42, "Sr–Br": 3.63}, "neighbours": {"Sr": "4 O at 2.42 Å and 4 Br (2 at 3.63 and 2 at 3.66 Å) [SrO₄Br₄ square antiprism]", "La": "4 O at 2.30 Å, 2 La at 3.64 Å, 4 Br (2 at 3.68 and 2 at 3.70 Å) and 2 Sr at 3.70 Å [LaO₄Br₄ square antiprism; 1 more Br at 4.40 Å]", "O": "2 La at 2.30 Å and 2 Sr at 2.42 Å", "Br": "4 Sr (2 at 3.63 and 2 at 3.66 Å) and 4 La (2 at 3.68 and 2 at 3.70 Å)"}, "shortest_distances_of_other_pairs_Å": {"Sr–Sr": 3.73}, "lowest_mixture_of_other_formulas": [{"formula": "La3O4Br", "space_group": "Cmcm", "share_of_atoms": 0.533, "formation_energy_eV_per_atom": -3.549, "structure_is_by_analogy": true}, {"formula": "Sr4OBr6", "space_group": "P6_3mc", "share_of_atoms": 0.244, "formation_energy_eV_per_atom": -2.58, "structure_is_from": "the Materials Project"}, {"formula": "SrO", "space_group": "Fm-3m", "share_of_atoms": 0.222, "formation_energy_eV_per_atom": -2.976, "structure_is_from": "the Materials Project"}], "energy_above_that_mixture_meV_per_atom": 14}, "notes_on_the_results": {"notes": ["Through its 4 O and 4 Br, Sr shares faces with 5 La, edges with 6 Sr and 2 La, and corners with 4 Sr and 4 La. Through its 4 O and 4 Br, La shares faces with 5 Sr, edges with 2 Sr and 6 La, and corners with 4 Sr and 4 La.", "The formation energy is relative to fcc Sr (ferromagnetic in r²SCAN, unlike the real metal; the moments lower that metal by about 8 meV per Sr atom), double hcp La, O₂ molecules and solid Br₂.", "No moments survive from a start with parallel spins.", "The band gap is indirect, from the zone-boundary point k = (0.5, 0.5, 0) to Γ. The least direct gap lies at Γ. Here k is in the reciprocal axes of the conventional cell."]}, "run_times": {"relaxation_and_ground_state": ["The learned potential PET-MAD, first guess at the structure, which DFT may not use (10 atoms): 11 s on 4 vCPUs (AMD EPYC).", "r²SCAN single point, 2 runs (10 atoms): 13 s (48 k-points, spin-polarised) and 16 s (200 k-points) on 4 vCPUs (Intel Xeon).", "r²SCAN relaxation (10 atoms, 48 k-points, 5 steps): 21 s on 4 vCPUs (Intel Xeon).", "r²SCAN single point with band energies, 2 runs (10 atoms, 36 k-points): 13 s (bands at 22 k-points) and 17 s (bands at 59 k-points) on 4 vCPUs (Intel Xeon).", "Together these used 6.1 vCPU-minutes."]}}